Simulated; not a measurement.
{"material": "amorphous Hf₇₂Sr₂₈ oxynitride with 29% N", "nominal_atomic_percent": {"Hf": 28.77, "N": 17.41, "O": 42.62, "Sr": 11.19}, "how_its_cells_were_made": "The learned potential PET-MAD-S 1.6 cooled 6 melts of about 103 atoms (starting temperature 4500 K) at 98 to 99 K/ps, with its pressure corrected to DFT's, to 45% of their starting temperature, and then to 300 K in a few ps. VASP, in r²SCAN+rVV10 without spin, then relaxed each glass's atoms and volume at 0 K. Springs kept the hot anions from pairing. So fast a quench leaves more disorder than a real glass has, and the composition may really crystallise or unmix.", "cells": 6, "density": {"method": "The volume that VASP's r²SCAN+rVV10 gave after the learned potential's quench.", "known_error": "It was 4% from the measured density (root mean square) in 45 oxide glasses and dense films.", "g_per_cm3": 8.04}, "thermal_conductivity": {"method": "Calculated by the harmonic theory of Allen and Feldman, in r²SCAN+rVV10 without spin, by our plane-wave PAW DFT code. That relaxed each cell's atoms again at its volume, to 0.003 eV/Å, and found its force constants by perturbation theory, at 500 eV and Γ. They were interpolated to 4×4×4 wavevectors, with the long-ranged forces of the Born charges. A mode's diffusivity sums its couplings to the others by the heat flux, and we gave that sum's delta function a Gaussian's standard deviation of 0.94 to 1 meV, which is four spacings of the lower half of the modes. The modes have Bose–Einstein statistics, and the structure is frozen at every temperature. Anharmonicity, the long free paths of sound waves, any electrons' heat and a film's interfaces are left out.", "known_error": "It usually reads low, and it failed its check on films. For about 55 bulk oxide glasses at room temperature, it gave a median 0.8 of the measured value, and 0.65 to 1.1 for eight in ten. About a quarter of those were measured as diffusivities, which we multiplied by our own heat capacities. For 19 oxide and nitride films the median was 0.8 too, but that range was 0.5 to 1.6, and it predicted the changes between one laboratory's films no better than assuming none. In–Zn and In–Ga–Zn oxides read 0.45 to 0.75, and no oxide of Hf or Zr could be checked. Other temperatures are nearly unchecked, and the cold values can be much lower still, as Si₃N₄'s was at 100 K.", "numerical_tests": "In tests on three to fourteen oxide cells each, other k-points, a higher cutoff or HSE06 moved the value at 300 K by under 2%. Twice the atoms moved Al₂O₃'s by 2%, and SiO₂'s by −1 ± 8%. VASP's force constants, with our own sum, agreed within 3% in two cells.", "cautions": ["Some of these results are doubtful; see the notes after them."], "at_300_k_w_per_m_k": 0.694, "its_standard_error_over_the_cells": 0.02, "by_cell_at_300_k_w_per_m_k": {"1": 0.652, "2": 0.688, "3": 0.7, "4": 0.675, "5": 0.664, "6": 0.786}, "thermal_diffusivity_at_300_k_mm2_per_s": 0.311, "by_temperature_w_per_m_k": {"100 K": 0.384, "150 K": 0.501, "200 K": 0.588, "250 K": 0.65, "300 K": 0.694, "400 K": 0.749, "500 K": 0.779, "600 K": 0.797}, "notes_on_the_results": {"cautions": ["In cell 6, the Bragg reflections are near or over our limit for a glass, so there may be some crystalline order.", "In cells 2 and 4, some interpolated modes away from Γ are imaginary, and are left out.", "In cell 2, halving or doubling the Gaussian changes the value at 100 K by 17%."]}}, "minimum_thermal_conductivity": {"method": "Cahill and Pohl's formula, for comparison, with the speeds of sound from Voigt's averages of VASP's r²SCAN+rVV10 elastic constants. For those a learned potential proposed how the ions follow a strain.", "known_error": "For about 75 oxides and nitrides, the value at 300 K was a median 1.0 times the measured one, and 0.7 to 1.6 for eight in ten. Such cells' Young's moduli average about a fifth under the measured ones, so the speeds are probably a tenth low.", "longitudinal_and_transverse_speeds_km_per_s": [4.35, 2.24], "at_300_k_w_per_m_k": 0.76, "at_high_temperature_w_per_m_k": 0.82}, "thermodynamics": {"method": "Our harmonic sums over the same r²SCAN+rVV10 modes of our DFT code, at constant volume.", "known_error": "They weren't checked against measurements. They leave out anharmonicity, expansion, the glass transition and the configurational entropy.", "heat_capacity_j_per_g_k": {"100 K": 0.13, "150 K": 0.184, "200 K": 0.225, "250 K": 0.255, "300 K": 0.277, "400 K": 0.305, "500 K": 0.32, "600 K": 0.33}, "vibrational_entropy_at_300_k_j_per_k_and_mole_of_atoms": 22.6, "zero_point_energy_mev_per_atom": 62.3}, "vibrations": {"method": "Our sums over the same harmonic r²SCAN+rVV10 modes and Allen–Feldman diffusivities of our DFT code, with the cells pooled. A participation ratio is 1 where all atoms share a mode's energy equally.", "known_error": "They weren't checked against measurements. In four cells of various glasses, VASP's wavenumbers agreed within about 5 cm⁻¹ (root mean square). So small a cell describes the lowest band poorly, and overstates a localised mode's participation ratio.", "columns": ["per cent of the modes", "their mean diffusivity in mm²/s", "per cent of the conductivity at 300 K", "their mean participation ratio at Γ", "per cent of the infrared intensity at Γ, by the Born charges of every cell"], "by_wavenumber_per_cm": {"0 to 50": [2.6, 0.771, 8.0, 0.21, 0.2], "50 to 100": [10.5, 0.44, 18.7, 0.27, 0.9], "100 to 150": [12.6, 0.364, 18.3, 0.28, 1.7], "150 to 200": [10.4, 0.304, 12.3, 0.31, 3.2], "200 to 250": [7.8, 0.2, 5.8, 0.29, 4.0], "250 to 300": [5.7, 0.166, 3.4, 0.23, 7.5], "300 to 350": [6.3, 0.247, 5.2, 0.25, 16.6], "350 to 400": [6.3, 0.28, 5.5, 0.26, 16.5], "400 to 450": [6.3, 0.295, 5.5, 0.27, 13.3], "450 to 500": [6.7, 0.287, 5.3, 0.26, 10.3], "500 to 550": [6.2, 0.274, 4.2, 0.26, 7.9], "550 to 600": [5.5, 0.245, 3.0, 0.23, 7.2], "600 to 650": [3.8, 0.252, 1.9, 0.21, 3.8], "650 to 700": [2.7, 0.263, 1.3, 0.2, 2.1], "700 to 750": [3.2, 0.2, 1.0, 0.18, 2.1], "750 to 800": [2.1, 0.113, 0.3, 0.1, 1.2], "800 to 850": [1.0, 0.059, 0.1, 0.05, 0.9], "850 to 900": [0.3, 0.039, 0.0, 0.02, 0.4], "900 to 950": [0.1, 0.033, 0.0, 0.01, 0.2]}}, "dielectric_response": {"method": "Perturbation theory in r²SCAN+rVV10 by our DFT code, on a shifted 2×2×2 mesh, with the ions' part from the harmonic modes at Γ. One soft mode can dominate that part in a cell, so these are medians over every cell.", "known_error": "These weren't themselves checked against measurements. In 356 oxide cells both constants were a median 2% above those of a method in VASP, whose static constant erred by about 25% against measured oxides. That one was 1.6 to 1.8 times too high for five of nine films with much La or Zr, and only 0.4 to 0.6 of the four highest measured constants, those of Nb₂O₅, SrTa₂O₆, LaLuO₃ and a bismuth borate.", "electronic_dielectric_constant": 4.58, "static_dielectric_constant": 18.5, "mean_born_charges_e": {"Hf": 4.48, "N": -3.02, "O": -2.49, "Sr": 2.62}}, "run_times": ["r²SCAN+rVV10 relaxation, perturbation theory with a field and Allen–Feldman sums in our DFT code, 6 runs (102 to 105 atoms): 939 to 1,079 s each on 16 vCPUs (AMD EPYC)."]}